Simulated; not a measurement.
{"formula": "NaLiNiH4", "space_group": "I4mm", "property": "relaxed structure and formation energy", "method": {"name": "r²SCAN", "program": "dft", "known_error": "On magnetic metals in our tests, it missed measured formation enthalpies by 0.08 eV per atom and volumes by 2% on average. Its competing phases and elements may have used any of our builds. Put on one zero, their energies agreed within 0.13 meV per atom in nine of ten, but about one magnetic run in fifty ended in another state."}, "notes": ["A learned potential took the relaxation's first steps, and DFT finished it. No distortion of lower symmetry was looked for, except any that an order of spins or orbitals brings, so the crystal may be unstable against one.", "The hull is built from a list of measured and predicted phases of these elements, in the same method. Most of those were relaxed by a learned potential and then loosely by DFT, which in a few left the potential's cell as it was.", "In our tests the cohesive energies of 22 transition metals missed by 0.4 eV per atom on average, and a compound carries its elements' errors in proportion.", "The formation energy leaves out zero-point energy, which matters with so much hydrogen.", "A label such as H1 counts that element's sites, in the structure's order.", "Our list of phases has no other structure of this formula, so none was compared.", "r²SCAN can give a metal moments that are too large, or that the real one lacks, and can choose the wrong order."], "caution": "Some of these results are doubtful; see the notes after them.", "values": {"formation_energy_eV_per_atom": -0.287, "energy_above_hull_meV_per_atom": 10, "cohesive_energy_eV_per_atom": 2.67, "band_gap_eV": 0.0, "states_at_fermi_level_per_eV_per_atom": 0.02, "unenhanced_sommerfeld_coefficient_mJ_per_K2_per_mol_of_atoms": 0.05, "density_g_per_cm3": 2.49, "volume_Å3_per_atom": 8.84, "magnetic_order": "antiferromagnetic", "kind_of_order_is_decided_in_this_method": true, "net_moment_μB_per_formula_unit": 0.0, "dimensions_of_bonding": 3, "is_polar": true, "nearest_neighbours_Å": {"Ni–H": 1.58, "Li–H": 2.06, "Na–H": 2.2}, "neighbours": {"Na": "9 H (1 at 2.20, 4 at 2.37 and 4 at 2.41 Å)", "Li": "8 H (4 at 2.06 and 4 at 2.40 Å)", "Ni": "6 H (1 at 1.58, 1 at 1.64 and 4 at 1.68 Å) [NiH₆ octahedron]", "H1": "1 Ni at 1.64 Å and 4 Na at 2.37 Å", "H2": "1 Ni at 1.58 Å, 1 Na at 2.20 Å and 4 Li at 2.40 Å", "H3": "2 Ni at 1.68 Å (179° apart), 2 Li at 2.06 Å and 2 Na at 2.41 Å"}, "shortest_distances_of_other_pairs_Å": {"Li–Ni": 2.66, "Na–Ni": 2.93, "Na–Li": 2.93, "Na–Na": 3.35, "Li–Li": 3.35, "Ni–Ni": 3.35}, "lowest_mixture_of_other_formulas": [{"formula": "Na2NiH5", "space_group": "P4/mmm", "share_of_atoms": 0.571, "formation_energy_eV_per_atom": -0.253, "structure_is_from": "Alexandria"}, {"formula": "Li2NiH4", "space_group": "I4/mmm", "share_of_atoms": 0.25, "formation_energy_eV_per_atom": -0.343, "structure_is_from": "Alexandria"}, {"formula": "LiH", "space_group": "Fm-3m", "share_of_atoms": 0.143, "formation_energy_eV_per_atom": -0.468, "structure_is_from": "the Materials Project"}, {"formula": "Ni", "share_of_atoms": 0.036}], "energy_above_that_mixture_meV_per_atom": 10}, "structure": {"cell": {"a": 3.352, "c": 11.01}, "sites": [["Na", "2a", 0, 0, 0], ["Li", "2a", 0, 0, 0.2664], ["Ni", "2a", 0, 0, 0.6564], ["H", "2a", 0, 0, 0.5076], ["H", "2a", 0, 0, 0.8002], ["H", "4b", 0, 0.5, 0.1574]], "relaxed_in": "r²SCAN", "before_relaxation": {"source": "a calculated one from the Alexandria database", "space_group": "I4mm", "cell": {"a": 3.379, "c": 10.991}, "sites": [["Na", "2a", 0, 0, 0], ["Li", "2a", 0, 0, 0.2653], ["Ni", "2a", 0, 0, 0.6576], ["H", "2a", 0, 0, 0.5104], ["H", "2a", 0, 0, 0.8001], ["H", "4b", 0, 0.5, 0.1588]]}}, "notes_on_the_results": {"notes": ["The states at the Fermi level are averaged over about 0.1 eV. The mesh of k-points doesn't resolve so few, so they and the Sommerfeld coefficient are only rough.", "Through its 9 H, Na shares faces with 4 Na, 1 Li and 4 Ni, and corners with 4 Na, 8 Li and 1 Ni. Through its 8 H, Li shares faces with 1 Na, 4 Li and 4 Ni, and corners with 8 Na and 4 Li. Through its 6 H, Ni shares faces with 4 Na and 4 Li, and corners with 1 Na and 4 Ni (Ni–H–Ni 179°).", "The formation energy is relative to bcc Na, bcc Li, ferromagnetic fcc Ni and H₂ molecules.", "It has no gap, as the valence and conduction bands overlap, by at least 0.24 eV."]}, "run_times": {"relaxation_and_ground_state": ["The learned potential PET-OMat, first guess at the structure, which DFT may not use (7 atoms): 8 s on 4 vCPUs (Intel Xeon).", "r²SCAN single point, 7 runs: from 7 s (7 atoms, 147 k-points, spin-polarised) to 21 s (14 atoms, 256 k-points, spin-polarised, light settings) on 4 vCPUs (Intel Xeon), summing to 83 s.", "r²SCAN single point, 2 runs (14 atoms, spin-polarised): 13 s (288 k-points, light settings) and 21 s (864 k-points) on 16 vCPUs (Intel Xeon).", "r²SCAN relaxation, 2 runs (7 atoms, 800 k-points, 7 steps): 20 to 22 s each on 4 vCPUs (Intel Xeon).", "r²SCAN relaxation (14 atoms, 320 k-points, spin-polarised, 7 steps): 22 s on 16 vCPUs (Intel Xeon).", "r²SCAN single point with band energies, 3 runs (14 atoms, 864 k-points, spin-polarised): from 20 s (bands at 268 k-points) to 53 s (bands at 944 k-points) on 16 vCPUs, summing to 96 s.", "Together these used 49 vCPU-minutes."]}}